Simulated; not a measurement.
{"formula": "TbS2", "space_group": "P2_1/c", "property": "vacancy", "of": {"defect": "S vacancy", "site": ["S", "4e", 0.4967, 0.6604, 0.3897], "charge": 0}, "method": {"name": "r²SCAN supercell, relaxed in a fixed cell", "program": "our DFT code", "known_error": "In 25 pure metals the vacancy's energy was 0.3 eV from the measured one on average and up to 1.1 eV off, and five vacancies other than O's in compounds with a gap were 0.2 to 1.1 eV too low; no alloy or metallic compound was checked, and of magnetic compounds only two oxides, whose O vacancies were 0.3 and 0.9 eV too high."}, "notes": ["It is in a supercell of 72 atoms that repeats every 11.1 Å.", "The 4f electrons of Tb are held in the core, so a vacancy's electrons or holes can't change their number here. If they do in the real crystal, the vacancy takes less energy.", "In the compound the chemical potential of S is at most its element's, and wherever it is lower, the vacancy costs less by as much.", "Only the neutral defect was calculated, though in a crystal with a gap a charged one may cost less.", "An element's sites are numbered in the order in which the structure lists them.", "The remaining notes are on the crystal's structure and ground state.", "Tb is calculated as trivalent, with its 4f electrons held in the core, so their moment and levels are left out. Its PAW file is pslibrary's, regenerated with an added f projector that was set by agreement with VASP."], "values": {"formation_energy_with_its_atom_put_in_its_element_eV": 0.48, "the_same_with_no_atom_moved_eV": 1.13, "element_as": "orthorhombic S₈ (space group Fddd)", "change_of_net_moment_without_4f_moments_muB": 0.0}, "structure": {"cell": {"a": 7.911, "b": 3.918, "c": 7.863, "beta": 90.13}, "sites": [["Tb", "4e", 0.2249, 0.2116, 0.3709], ["S", "4e", 0.1315, 0.7385, 0.1256], ["S", "4e", 0.4967, 0.6604, 0.3897]], "relaxed_in": "r²SCAN", "starting_structure": "a calculated one from the Materials Project"}, "ground_state": {"method": "r²SCAN", "program": "our DFT code", "energy_above_hull_meV_per_atom": 0, "magnetic_order_without_4f_moments": "none"}, "notes_on_the_results": {"notes": ["Of the sites that DFT relaxed, the cheapest is S2.", "Relaxing moves the nearest atom, S, by 0.25 Å inwards.", "The crystal's gap in r²SCAN is 0.63 eV, and the vacancy leaves no level deep in it, and no free electrons or holes.", "A learned potential (PET-OMat) gave DFT its first guess, and found no other low minimum by pushing the atoms around this vacancy. A further site was relaxed only with that potential, which puts S1 higher, though it can misrank them.", "The remaining notes are on the crystal's structure and ground state.", "At its size, the gap in r²SCAN is typically 20 to 40% too narrow, by our tests, and can be under half the real one."]}, "run_times": {"this_property": ["The learned potential PET-OMat, relaxations of a supercell with a vacancy (71 atoms, 2 defect positions): 37 s on 16 vCPUs (AMD EPYC).", "Our DFT code, r²SCAN relaxation in a fixed cell, 2 runs (8 k-points, 5 steps): 23 s (72 atoms) and 66 s (71 atoms) on 16 vCPUs.", "Our DFT code, r²SCAN single point, 5 runs: from 5 s (12 atoms, 216 k-points) to 2.5 min (71 atoms, 36 k-points) on 16 vCPUs, summing to 5.5 min.", "Our DFT code, r²SCAN single point (12 atoms, 48 k-points): 22 s on 4 vCPUs (Intel Xeon).", "Together these used 2.0 vCPU-hours.", "Its runs, timed or not, include those on the perfect crystal, but not any shared ones behind its element's energy."]}}